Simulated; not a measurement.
{"formula": "RbTl2MoBr8", "space_group": "P2/m", "property": "relaxed structure and formation energy", "method": {"name": "r²SCAN+U+rVV10 (U = 2.7 eV on Mo)", "program": "our DFT code", "known_error": "On oxides and halides with a U in our tests, it missed measured formation enthalpies by 0.03 eV per atom and volumes by 2% on average. Its competing phases and elements may have used any of our builds. Put on one zero, their energies agreed within 0.13 meV per atom in nine of ten, but about one magnetic run in fifty ended in another state."}, "notes": ["A learned potential took the relaxation's first steps, and DFT finished it. No distortion of lower symmetry was looked for, except any that an order of spins or orbitals brings, so the crystal may be unstable against one.", "The values with spin–orbit coupling rest on a further run, with no atom moved and the spins started along c. All the others leave it out. In our tests on six compounds, our DFT code and VASP differed by 0.01 eV per atom on average in the coupling's effect on the formation energy.", "The hull is built from a list of measured and predicted phases of these elements, in the same method. Most of those were relaxed by a learned potential and then loosely by DFT, which in a few left the potential's cell as it was.", "The energies of the metals with a U, and of O₂, F₂ and Cl₂, each have a shift that is fitted to measured formation enthalpies.", "A label such as Br1 counts that element's sites, in the structure's order.", "The formation energy is relative to bcc Rb, hcp Tl, Mo's fitted energy and solid Br₂.", "Our list of phases has no other structure of this formula, so none was compared.", "Its gap is called direct or indirect in the zone of the magnetic cell, which is twice as large as the crystal's primitive cell and folds its bands.", "r²SCAN+U+rVV10 can choose the wrong magnetic order, or give one to a crystal that really has none."], "caution": "Some of these results are doubtful; see the notes after them.", "values": {"formation_energy_eV_per_atom": -0.934, "energy_above_hull_meV_per_atom": 72, "band_gap_eV": 0.13, "gap_is_direct": true, "least_direct_gap_eV": 0.13, "density_g_per_cm3": 5.19, "volume_Å3_per_atom": 32.77, "magnetic_order": "antiferromagnetic", "kind_of_order_is_decided_in_this_method": false, "net_moment_μB_per_formula_unit": 0.0, "formation_energy_with_spin_orbit_eV_per_atom": -0.911, "band_gap_with_spin_orbit_eV": 0.13, "dimensions_of_bonding": 3, "is_polar": false, "nearest_neighbours_Å": {"Mo–Br": 2.59, "Tl–Br": 2.97, "Rb–Br": 3.37}, "neighbours": {"Rb": "8 Br (4 at 3.37, 2 at 3.41 and 2 at 4.19 Å) [2 more Br at 4.60 Å]", "Tl": "6 Br (2 at 2.97, 2 at 2.99 and 2 at 3.10 Å) [TlBr₆ octahedron, angles 73 to 104°]", "Mo": "6 Br (2 at 2.59 and 4 at 2.61 Å) [MoBr₆ octahedron]", "Br1": "2 Tl at 2.97 Å (102° apart) and 2 Rb at 3.41 and 4.19 Å", "Br2": "1 Mo at 2.59 Å and 2 Tl at 3.10 Å", "Br3": "1 Mo at 2.61 Å, 1 Tl at 2.99 Å (Mo–Br–Tl 100°) and 1 Rb at 3.37 Å"}, "lowest_mixture_of_other_formulas": [{"formula": "Rb3Tl2Br9", "space_group": "P2_1/c", "share_of_atoms": 0.389, "formation_energy_eV_per_atom": -1.229, "structure_is_by_analogy": true}, {"formula": "MoBr3", "space_group": "R-3", "share_of_atoms": 0.333, "formation_energy_eV_per_atom": -0.895, "structure_is_by_analogy": true}, {"formula": "Tl2Br3", "space_group": "C2/c", "share_of_atoms": 0.278, "formation_energy_eV_per_atom": -0.826, "structure_is_from": "the Materials Project"}], "energy_above_that_mixture_meV_per_atom": 72}, "structure": {"cell": {"a": 6.363, "b": 9.264, "c": 7.188, "beta": 111.86}, "sites": [["Rb", "1a", 0, 0, 0], ["Tl", "2k", 0, 0.2481, 0.5], ["Mo", "1b", 0, 0.5, 0], ["Br", "2m", 0.2966, 0, 0.6901], ["Br", "2n", 0.2437, 0.5, 0.7814], ["Br", "4o", 0.2584, 0.3032, 0.2341]], "relaxed_in": "r²SCAN+U+rVV10 (U = 2.7 eV on Mo)", "before_relaxation": {"source": "a calculated one from the Alexandria database", "space_group": "P2/m", "cell": {"a": 6.602, "b": 9.578, "c": 7.763, "beta": 111.8}, "sites": [["Rb", "1a", 0, 0, 0], ["Tl", "2k", 0, 0.2402, 0.5], ["Mo", "1b", 0, 0.5, 0], ["Br", "2m", 0.2906, 0, 0.7088], ["Br", "2n", 0.2328, 0.5, 0.8086], ["Br", "4o", 0.2414, 0.3136, 0.2132]]}}, "notes_on_the_results": {"notes": ["Its opposed spins lie so far apart that its lead over parallel ones probably comes from another filling of the orbitals, and not from their coupling, so the kind of order isn't decided.", "Through its 6 Br, Tl shares edges with 2 Tl and 2 Mo. Through its 6 Br, Mo shares edges with 4 Tl. That count leaves out Rb.", "The strongest bonds, judged by their lengths, form a three-dimensional network, which would be layers without the Rb–Br bonds of 4.19 Å or more.", "Occupations of the d shells' natural orbitals, out of 1 for each spin, with U = 2.7 eV on Mo: Mo, majority 0.99, 0.94 × 2, 0.42, 0.41 and minority 0.32, 0.31, 0.11 × 2, 0.10.", "The electrons with a U may settle in several states, and this is the lowest that a search found in this cell.", "Spin–orbit coupling changes the gap by at most a third, and on average narrows the direct gaps by under a third of the least one, so the bands are taken not to be inverted by it.", "The gap in r²SCAN+U+rVV10 may be too narrow, but a U on Mo or W can also open a gap in a crystal that is really a metal."]}, "run_times": {"relaxation_and_ground_state": ["The learned potential PET-MAD, first guess at the structure, which DFT may not use (12 atoms): 14 s on 4 vCPUs (AMD EPYC).", "Our DFT code, r²SCAN+U+rVV10 single point, 7 runs (12 atoms): from 14 s to 36 s (both of those: 24 k-points, spin-polarised) on 4 vCPUs, summing to 2.7 min.", "Our DFT code, r²SCAN+U+rVV10 single point, 25 runs (spin-polarised, light settings): from 6 s (24 atoms, 9 k-points) to 59 s (24 atoms, 36 k-points) on 16 vCPUs, summing to 8.3 min.", "Our DFT code, r²SCAN+U+rVV10 search for the lowest filling of the orbitals, 2 runs (6 k-points, spin-polarised, light settings): 70 s (24 atoms) and 6.9 min (12 atoms) on 4 vCPUs (Intel Xeon).", "Our DFT code, r²SCAN+U+rVV10 relaxation, 5 runs (spin-polarised): from 31 s (24 atoms, 60 k-points, 2 steps) to 61 s (12 atoms, 108 k-points, 8 steps) on 16 vCPUs, summing to 4.0 min.", "Our DFT code, r²SCAN+U+rVV10 single point with band energies, 3 runs (24 atoms, spin-polarised): from 30 s (20 k-points, bands at 12 k-points) to 3.7 min (60 k-points, bands at 120 k-points) on 16 vCPUs (Intel Xeon), summing to 5.1 min.", "Our DFT code, r²SCAN+U+rVV10+SOC single point with band energies, 2 runs (24 atoms, 20 k-points): 33 s (with a search for the band edges over many further k-points) and 59 s (bands at 12 k-points) on 16 vCPUs.", "Together these used 5.8 vCPU-hours."]}}